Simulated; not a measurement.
{"formula": "SrMg4Pt2", "space_group": "P4_2/mnm", "property": "Bader charges", "method": {"name": "r²SCAN, with Bader's analysis of the density", "program": "our DFT code", "known_error": "In our tests on over 100 crystals, our DFT code's and VASP's mean charges of an element differed by 0.01 e in the median, and by about 0.3 e at most, in perchlorates, where our DFT code's match a calculation with all the electrons."}, "notes": ["A Bader charge is not an oxidation state: in a salt it's usually smaller, and in an alloy it also counts how the atoms share the space.", "Our own script averages the atoms' charges, and gives any maximum of the density on a bond between two like atoms of a non-metal or metalloid to those atoms.", "Electrons between the atoms, as in an electride, count as an atom's unless the density has a maximum there.", "The values leave out spin–orbit coupling."], "structure": {"cell": {"a": 8.286, "c": 4.35}, "sites": [["Sr", "2a", 0, 0, 0], ["Mg", "8i", 0.165, 0.5878, 0], ["Pt", "4f", 0.2746, 0.2746, 0]], "relaxed_in": "r²SCAN", "starting_structure": "a calculated one from the Alexandria database"}, "values": {"mean_charges_e": {"Sr": 1.38, "Mg": 1.4, "Pt": -3.5}, "mean_basin_volumes_Å3": {"Sr": 19.6, "Mg": 7.9, "Pt": 49.1}}, "ground_state": {"method": "r²SCAN", "program": "our DFT code", "energy_above_hull_meV_per_atom": 9, "magnetic_order": "none"}, "run_times": {"this_property": ["Our DFT code, r²SCAN single point with Bader charges (14 atoms, 300 k-points): 42 s on 4 vCPUs (AMD EPYC)."]}}